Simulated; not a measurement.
{"subject": "Diffusion of one Pd adatom on Ti(0001)", "series": ["Adatoms on Ti(0001), in which the adatom changes", "Pd adatoms on metals' close-packed faces, in which the substrate's metal changes"], "substrate": "The cell has Ti₆₄ and one adatom, in 11.60 × 11.60 Å at 60°, and is 22.2 Å high. It was cut from the hcp crystal (a = 2.901 Å in PBEsol, and r²SCAN+rVV10's c/a of 1.580), with close-packed rows along x, and its lowest 32 atoms are held. In PBEsol the slab's moments of over 0.3 μB are all parallel. The clean slab was relaxed in each semilocal method, also from one random shake, which found nothing lower by over 0.02 eV. No other reconstruction was tried, whatever the real face does.", "method": {"PBEsol": "Plane-wave PAW in the DFT code, with a cutoff of 420 eV (the middle of a smooth one), 3 × 3 k-points centred on Γ, Gaussian smearing of 0.15 eV extrapolated to zero, and a dipole correction. Spin is collinear, with a free moment. Each site and saddle is converged to 0.03 eV/Å on DFT's own forces, and each saddle's DFT curvature along its path is negative or nearly zero, unless a doubt says otherwise. Forces had an SCF tolerance of 1e-6 eV an atom, which is looser than the default. Each energy had the default, and the program's search for lower electronic states. In a magnetic slab that search keeps the order of the slab's moments.", "r²SCAN+rVV10": "Converged in the same way at its own lattice constant (+0.9%), with a cutoff of 450 eV. Its points began at PBEsol's, and it had no search of its own for other sites or paths.", "RPBE": "Converged in the same way at its own lattice constant (+2.3%), with a cutoff of 420 eV. Its points began at PBEsol's, and it had no search of its own for other sites or paths.", "search": "The learned potential PET-MAD-S v1.6.0 and then PET-OMAD-S v1.0.0, corrected to this case's 10 PBEsol points, proposed the structures. From 6 unlike places it found 1 site and traced 1 path between sites, and 1 exchange with one surface atom, of which DFT followed the lowest if it came within about 0.6 eV of the hops. Every energy here is DFT's, but which sites a saddle joins, and the stability of each point in other directions, rest on that corrected potential. An exchange that DFT didn't follow can still end far below the adatom's lowest site.", "left_out": "The energies have no zero-point or thermal part, and no spin–orbit coupling. The cell is neutral, and the surface has no defects but those named."}, "known_errors": ["Against 87 measured barriers on flat faces, mostly of metals, r²SCAN+rVV10's median error is 26% (0.08 eV), more often too high than too low, which misses our mark of 20%. Between cases that share an adatom or a substrate and differ by over 0.1 eV, it has the right order in 169 of 186 pairs, with a mean error of 47% of the mean difference. The measurements have errors too, and those of different laboratories sometimes differ severalfold. On the 67 that all three have, the median errors are 25% in r²SCAN+rVV10, 26% in PBEsol and 19% in RPBE.", "Against 26 measured adsorption energies of metal atoms, nearly all on metals, r²SCAN+rVV10's median error is 26% (0.53 eV; always guessing the measured median gives 15%), and it binds too strongly in 21. That misses our mark of 10%.", "A harder search from other starts, begun on another potential, was made for 24 random cases of this sort. It changed none of 31 barriers by over 0.03 eV, and 2 more had a value in only one of the searches. Rearranged structures are only met by chance, and it met one over 0.1 eV below the usual search's lowest in 1 of those cases. In one its lowest site was 1.6 eV (20%) higher.", "In 15 random cases on flat metals, two more layers with a finer k-mesh and more vacuum changed barriers by a mean of 0.01 eV (2% of their mean size) and at most 0.03 eV, and adsorption energies by a mean of 0.04 eV (1% or less of their mean size) and at most 0.14 eV. In 1 case the larger cell gave no barrier. In one more the two cells' lowest sites were unlike structures, 2.8 eV apart.", "In 11 random cases on flat metals, a wider cell changed barriers by a mean of 0.01 eV (3% of their mean size) and at most 0.07 eV, and adsorption energies by a mean of 0.04 eV (1% of their mean size) and at most 0.11 eV. In one more the two cells' lowest sites were unlike structures, 1.1 eV apart."], "meanings": "An adsorption energy is from the clean slab and the free atom, and is negative where the atom binds. A barrier for hopping is the highest saddle on the lowest route that was found from the adatom's lowest site to a copy of it, less that site's energy. A structure counts as rearranged, and not as a site, if an atom of the slab has left its place, or if the adatom lies over 2 Å below where it would touch the slab from above (by covalent radii).", "doubts": ["Some of these results are doubtful; see the notes after them."], "energies_eV": {"barrier for hopping, in the easiest direction": {"PBEsol": 0.218, "r²SCAN+rVV10": 0.15, "RPBE": 0.179}, "adsorption energy": {"PBEsol": -5.434, "r²SCAN+rVV10": -4.982, "RPBE": -4.232}}, "agreement_between_methods": ["The barrier for hopping spans 0.068 eV among these 3 methods, or 37% of their mean size.", "The adsorption energy spans 1.202 eV among these 3 methods, or 25% of their mean size.", "They agree on the sign of each energy that more than one of them gives."], "rates_per_second": {"about": "At 25, 100, 250 and 400 °C, for crossing one copy of that saddle from the site that its barrier counts from, by transition-state theory with no tunnelling or recrossing. Every method takes PBEsol's prefactors, which treat the adatom alone, on a held slab, as a quantum harmonic oscillator. The prefactors haven't been checked against measurements, and an error of 0.1 eV in a barrier changes a rate 49-fold at 25 °C and 5.6-fold at 400 °C.", "hopping, in the easiest direction": {"prefactor": "2.5e12, 2.5e12, 2.5e12, 2.5e12 (from vibrations of 2.2, 2.3 and 5.1 THz at the site, and 2.1 and 5.0 THz across the saddle)", "note": "The barrier is under 3 kT from 400 °C in r²SCAN+rVV10. The motion is then no longer by separate hops, and the rate is only a scale.", "PBEsol": "5.2e8, 2.9e9, 2.0e10, 5.8e10", "r²SCAN+rVV10": "7.3e9, 2.4e10, 9.0e10, 1.9e11", "RPBE": "2.4e9, 9.6e9, 4.7e10, 1.1e11", "fastest_over_slowest": "14, 8.3, 4.5, 3.2"}}, "routes_in_PBEsol": {"barrier for hopping, in the easiest direction": "Routes of this height span the whole plane. On the corrected potential one of them has 1 move, of 2.9 Å, and advances by (1.4, 2.5) Å."}, "sites_and_saddles_in_PBEsol": {"lowest site": {"place": "an fcc hollow (above no atom of the second layer)", "nearest_neighbours_A": "3 Ti at 2.48", "height_over_the_clean_slab's_outermost_atom_A": 1.75, "most_displaced_atom_of_the_slab": "Ti, by 0.10 Å", "adatom's_Hirshfeld_moment_muB_along_the_top_layer's": 0.01, "change_in_the_work_function_eV": -0.07, "atoms_around_the_adatom_A": "Pd 0.00 0.00 0.00; Ti 1.47 0.85 -1.81; Ti -1.48 0.85 -1.80; Ti -0.01 -1.71 -1.80; Ti -0.01 3.29 -1.67; Ti 2.85 -1.65 -1.67; Ti -2.86 -1.65 -1.67"}, "saddle of the hop": {"energy_over_the_lowest_site_eV": 0.218, "place": "an hcp hollow (above an atom of the second layer)", "nearest_neighbours_A": "1 Ti at 2.46, 2 Ti at 2.52", "height_over_the_clean_slab's_outermost_atom_A": 1.81, "most_displaced_atom_of_the_slab": "Ti, by 0.09 Å", "adatom's_Hirshfeld_moment_muB_along_the_top_layer's": 0.01, "change_in_the_work_function_eV": -0.04, "adatom's_rough_share_of_the_motion_along_the_path": 0.62, "atoms_around_the_adatom_A": "Pd 0.00 0.00 0.00; Ti 0.00 1.58 -1.89; Ti 1.44 -0.98 -1.82; Ti -1.44 -0.98 -1.82; Ti -2.89 1.54 -1.73; Ti 2.89 1.54 -1.73; Ti 0.00 -3.50 -1.77; Ti 0.00 -0.15 -4.01"}}, "clean_surface": {"work_function_eV": {"PBEsol": 4.47, "r²SCAN+rVV10": 4.04, "RPBE": 4.0}, "top_layer's_d_band_centre_from_the_Fermi_level_eV": {"PBEsol": {"Ti": 1.05}}, "largest_Hirshfeld_moment_of_an_atom_muB": {"PBEsol": 0.77, "r²SCAN+rVV10": 1.68, "RPBE": 1.19}}, "free_atom": {"moment_muB": {"PBEsol": 0.0, "r²SCAN+rVV10": 0.0, "RPBE": 0.0}}, "notes_on_the_results": {"doubts": ["For the lowest site, saddle of the hop and clean slab, the program warned in PBEsol that it couldn't confirm the electronic state as the lowest."]}, "run_times": ["r²SCAN+rVV10 relaxation of a bulk metal in the DFT code (2 atoms): 12 s on 8 vCPUs (AMD EPYC).", "r²SCAN+rVV10 relaxation of a clean slab (64 atoms): 1,138 s on 16 vCPUs (AMD EPYC).", "PBEsol relaxation of a bulk metal in the DFT code (2 atoms): 9 s on 8 vCPUs (AMD EPYC).", "PBEsol relaxation of a clean slab, 2 runs (64 atoms): 132 to 874 s each on 16 vCPUs (AMD EPYC).", "search for sites and paths on the learned potential PET-MAD-S v1.6.0 (65 atoms): 165 s on 8 vCPUs (AMD EPYC).", "PBEsol single points that steer the search in the DFT code, 2 runs (65 atoms): 272 to 289 s each on 16 vCPUs (AMD EPYC, Intel Xeon).", "search for sites and paths on the learned potential PET-OMAD-S v1.0.0, corrected to the DFT points so far, 2 runs (65 atoms): 133 to 147 s each on 8 vCPUs (AMD EPYC, Intel Xeon).", "PBEsol points that settle a minimum, and its search for lower states, in the DFT code (65 atoms): 1,235 s on 16 vCPUs (Intel Xeon).", "PBEsol points that settle a saddle, and its search for lower states, in the DFT code (65 atoms): 1,332 s on 16 vCPUs (Intel Xeon).", "PBEsol single point of a clean slab, with the search for lower states, in the DFT code (64 atoms): 888 s on 16 vCPUs (AMD EPYC).", "PBEsol states of a free atom in the DFT code (1 atoms): 14 s on 8 vCPUs (AMD EPYC).", "PBEsol single points for the adatom's vibrations in the DFT code, 2 runs (65 atoms): 411 to 500 s each on 16 vCPUs (AMD EPYC 9755, Intel Xeon).", "r²SCAN+rVV10 single point of a clean slab, with the search for lower states, in the DFT code (64 atoms): 332 s on 16 vCPUs (AMD EPYC).", "r²SCAN+rVV10 states of a free atom in the DFT code (1 atoms): 108 s on 8 vCPUs (AMD EPYC).", "r²SCAN+rVV10 points that settle a minimum, and its search for lower states, in the DFT code (65 atoms): 559 s on 16 vCPUs (AMD EPYC).", "r²SCAN+rVV10 points that settle a saddle, and its search for lower states, in the DFT code (65 atoms): 852 s on 16 vCPUs (Intel Xeon).", "RPBE relaxation of a bulk metal in the DFT code (2 atoms): 9 s on 8 vCPUs (AMD EPYC).", "RPBE relaxation of a clean slab, 2 runs (64 atoms): 93 to 278 s each on 16 vCPUs (AMD EPYC).", "RPBE single point of a clean slab, with the search for lower states, in the DFT code (64 atoms): 273 s on 16 vCPUs (AMD EPYC).", "RPBE states of a free atom in the DFT code (1 atoms): 18 s on 8 vCPUs (AMD EPYC).", "RPBE points that settle a minimum, and its search for lower states, in the DFT code (65 atoms): 523 s on 16 vCPUs (Intel Xeon).", "RPBE points that settle a saddle, and its search for lower states, in the DFT code (65 atoms): 689 s on 16 vCPUs (AMD EPYC)."]}